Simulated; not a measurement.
{"title": "On MgF₂(110), one Mg atom takes 2 CH₃CN", "sort": "ligand addition", "process": "A model of a step in thermal atomic layer etching. Materials and reagents are varied systematically, so this pair needn't be a known or workable etch.", "surface": "MgF₂(110). The reacting atom is one of the top Mg atoms, chosen for its low coordination. It starts with 5 F as neighbours, of which no F is terminal.", "notation": "Each energy is that of its equation's right side less the left, so it's negative where energy is released. What isn't in square brackets is a gas.", "series": [{"series": "On fluorides and fluorinated surfaces, a metal atom takes 2 CH₃CN", "what_changes": "the surface", "here": "MgF₂(110)"}, {"series": "On MgF₂(110), one Mg atom takes 2 of a neutral base", "what_changes": "the ligand", "here": "CH₃CN"}, {"series": "On MgF₂(110), one Mg atom takes one CH₃CN after another", "what_changes": "their number", "here": 2}], "method": {"slab": "The slab was cut from the crystal, at r²SCAN+rVV10's lattice, as a stoichiometric and nonpolar one whose ending the learned potential PET-MAD chose. Both its sides were relaxed in r²SCAN+rVV10 before its lowest atoms were held. For this record DFT relaxed all but the 40 held atoms of the slab's 144 (Mg₄₈F₉₆), in a periodic cell of 13.02 by 13.78 Å at 62° (1.58 nm²) that is 30 Å high.", "dft": "Plane-wave PAW DFT in our DFT code, with a cutoff of 570 eV (around which the plane waves fade out), the Γ point alone, Gaussian smearing of 0.02 eV and a dipole correction. Each gas is one molecule in a box, at the same cutoff. Structures were converged on r²SCAN+rVV10's own forces, to 0.03 eV/Å unless a doubt says otherwise, by our optimiser, in which a learned potential only chooses the next point. Each energy is then a single point with a search for lower electronic states, magnetic ones included. The values in HSE06-D3(BJ), rev-vdW-DF2, RPBE and ωB97M-V are such single points on r²SCAN+rVV10's structures, and not those methods' own minima or saddles. RPBE has no dispersion term, so can put a state that dispersion binds, as it does a large adsorbed molecule, far too high.", "search": "Each changed surface was searched with the potential PET-MAD-S 1.6, learned from r²SCAN without spin, with D3(BJ) added, in 144 to 528 relaxations from random starts, short hot dynamics, ligands placed anew and hops of anions. Only forms in which every ligand is whole and bonded to the reacting atom, and no other metal atom has moved by over 1.6 Å, were counted. Those counts include a deeper search, from new starts and with more moves of anions, for the surface without its Mg atom and 2 F. The vacancy was also searched without the limit on moves. Molecules' shapes and spins were searched with the learned potential OrbMol-v2. DFT relaxed the lowest one or few of each, and its own lowest is given. A lower form may exist.", "crystal": "The bulk crystal is MgF₂ in the space group P4_2/mnm, relaxed in r²SCAN+rVV10, with a 5×5×7 mesh of k-points."}, "known_errors": ["This sort of step hasn't been checked against measurements on surfaces.", "A search with twice the effort and another seed led DFT to a form of one of the changed surfaces over 0.1 eV lower in 11 of 46 repeated cases (by up to 1.33 eV). Those repeats were made without any deeper search. On halides, slabs with 1.5 to 2.1 times the atoms changed 12 cases' energies by 0.076 eV on average (2.1% of their mean size), and by at most 0.22. VASP, on the same structures and where it found the same total moments, changed 26 cases' energies by 0.035 eV on average (1.3% of their mean size), and by at most 0.18. A finer k-mesh changed 24 cases' energies by 0.007 eV on average (0.2% of their mean size), and by at most 0.08.", "With two or more ligands on the atom, one search alone can miss a far lower form. ", "Molecules and crystals passed our check of the changes between like cases, against measured or tabulated enthalpies, which include the vibrations that these energies lack. r²SCAN+rVV10's mean errors, with their shares of the enthalpies' mean size, were 0.17 eV (5%) for 19 sublimations of halides, 0.10 eV (9%) for 13 gaseous dimers and adducts, 0.31 eV (33%) for 9 gas reactions that each exchange two to four F for Cl (half of it from InF₃ alone) and 0.33 eV (35%) for 4 reactions that form gaseous acetylacetonates. In the first two groups its values mostly lie above the enthalpies. On r²SCAN+rVV10's structures the four shares were 4, 8, 50 and 52% in HSE06-D3(BJ); 11, 10, 39 and 46% in rev-vdW-DF2; 43, 42, 41 and 53% in RPBE; 4, 5, 35 and 24% in ωB97M-V.", "Energies are electronic ones, extrapolated to no smearing, with no zero-point, thermal or entropy terms and no spin–orbit coupling. They hold for this slab and coverage, and the slab's size wasn't varied for this case.", "These are differences between minima. No barrier was calculated, nor any decomposition of the ligands, and each gas is the one written molecule, though some would condense or form larger ones."], "values": [{"quantity": "energy for the atom to leave as its plain halide", "definition": "[the starting surface] → [the surface without its Mg atom and 2 F] + MgF₂", "eV": {"r²SCAN+rVV10": 6.21, "HSE06-D3(BJ)": 5.95, "rev-vdW-DF2": 5.42, "RPBE": 4.37, "ωB97M-V": 5.95}, "agreement": "The 4 methods with dispersion agree on the sign, and span 0.79 eV, or 13% of r²SCAN+rVV10's value. RPBE, without dispersion, has the same sign as r²SCAN+rVV10."}, {"quantity": "energy of the whole removal from this site", "definition": "[the starting surface] + 2 CH₃CN → [the surface without its Mg atom and 2 F] + MgF₂(CH₃CN)₂", "eV": {"r²SCAN+rVV10": 4.38, "HSE06-D3(BJ)": 4.19, "rev-vdW-DF2": 3.77, "RPBE": 2.98, "ωB97M-V": 4.23}, "agreement": "The 4 methods with dispersion agree on the sign, and span 0.61 eV, or 14% of r²SCAN+rVV10's value. RPBE, without dispersion, has the same sign as r²SCAN+rVV10."}, {"quantity": "energy of the vacancy's healing", "definition": "[the surface without its Mg atom and 2 F] → [the surface without its Mg atom and 2 F, with its other metal atoms free to change sites]", "eV": {"HSE06-D3(BJ)": -0.99, "rev-vdW-DF2": -1.0, "RPBE": -0.99, "ωB97M-V": -1.03}}, {"quantity": "energy of the whole removal from the bulk crystal", "definition": "[one Mg atom's share of the bulk crystal] + 2 CH₃CN → MgF₂(CH₃CN)₂", "eV": {"r²SCAN+rVV10": 2.54, "HSE06-D3(BJ)": 2.47, "rev-vdW-DF2": 2.16, "RPBE": 1.65, "ωB97M-V": 2.46}, "agreement": "The 4 methods with dispersion agree on the sign, and span 0.38 eV, or 15% of r²SCAN+rVV10's value. RPBE, without dispersion, has the same sign as r²SCAN+rVV10."}], "notes": ["In 144 relaxations, from the site as it was prepared, the potential found no minimum for the Mg atom with 2 CH₃CN on it, or for a state on the way to it. Most often a ligand was no longer bonded to the reacting atom. So the values that need it aren't given.", "The energies of leaving and removal are to the vacancy at the atom's own site. Adding the energy of healing gives them once its neighbours have moved."], "states": {"about": "All of these are r²SCAN+rVV10's, unless a key names another method. An atom's number is its place in the cell, and a bonded neighbour is any atom within about 1.3 times the sum of the covalent radii. A slab's gap and edges are those of the whole thin slab at its k-points, surface states and underside included, so they aren't the material's own. Where a molecule has no bound empty level, its LUMO is a state of its box. The dipole is the whole cell's, and is positive where its positive end is on top. Numbers differ from state to state. Positions are those of the reacting atom, its ligands and their bonded neighbours, or of the atoms around a vacancy, with the vacuum along +z.", "each": [{"state": "the starting surface", "formula": "Mg₄₈F₉₆", "bonded_neighbours_Å": {"Mg47": "F111 1.91, F96 1.96, F128 1.96, F121 1.96, F118 1.96"}, "bonds_that_tie_it_to_the_surface_Å": {"Mg47": [1.91, 1.96, 1.96, 1.96, 1.96]}, "bader_charges_e": {"Mg47": 1.8}, "gap_eV": {"r²SCAN+rVV10": 6.8, "HSE06-D3(BJ)": 8.13}, "band_edges_from_the_vacuum_eV": {"r²SCAN+rVV10": {"highest_filled": -9.19, "lowest_empty": -2.39}, "HSE06-D3(BJ)": {"highest_filled": -10.33, "lowest_empty": -2.2}}, "dipole_e_Å": 0.01, "positions_Å": "Mg47 3.25 3.04 13.72; F96 2.03 4.55 13.90; F111 3.25 3.04 11.81; F118 4.48 1.52 13.90; F121 4.49 4.55 13.90; F128 2.03 1.52 13.91"}, {"state": "the surface with 1 CH₃CN on its Mg atom", "formula": "Mg₄₈C₂H₃NF₉₆", "other_starts_relaxed_by_dft_lie_higher_by_eV": [0.0], "bonded_neighbours_Å": {"Mg47": "F128 1.98, F96 1.99, F111 2.00, F118 2.00, F121 2.02, N145 2.14"}, "bonds_that_tie_it_to_the_surface_Å": {"Mg47": [1.98, 1.99, 2.0, 2.0, 2.02]}, "ligands'_bonds_to_metal_atoms_Å": ["CH₃CN: N145–Mg47 2.14"], "rise_from_its_starting_place_Å": 0.14, "bader_charges_e": {"Mg47": 1.79, "N145": -1.42, "sum over the ligands": 0.03}, "gap_eV": {"r²SCAN+rVV10": 6.78, "HSE06-D3(BJ)": 8.09}, "dipole_e_Å": 0.74}, {"state": "CH₃CN", "formula": "C₂H₃N", "bader_charges_e": {"N1": -1.26}}, {"state": "the surface without its Mg atom and 2 F", "formula": "Mg₄₇F₉₄", "other_starts_relaxed_by_dft_lie_higher_by_eV": [0.09, 0.3], "bonded_neighbours_Å": {"F109": "Mg31 1.88, Mg29 1.89", "F94": "Mg47 1.87, Mg22 1.88", "F116": "Mg46 1.85, Mg34 1.88", "F125": "Mg20 1.86, Mg46 1.88", "Mg47": "F94 1.87, F131 1.89, F112 1.94, F97 2.03, F121 2.07", "Mg36": "F130 1.87, F131 1.88, F117 1.92, F119 2.04, F118 2.06", "Mg22": "F94 1.88, F127 1.89, F96 1.94, F126 1.98, F95 2.09", "Mg20": "F125 1.86, F133 1.90, F124 1.94, F126 1.99, F93 2.02"}, "gap_eV": {"r²SCAN+rVV10": 6.23, "HSE06-D3(BJ)": 7.53}, "dipole_e_Å": 0.28, "positions_Å": "Mg20 -0.02 1.34 13.72; Mg22 0.05 4.73 13.71; Mg36 6.48 4.38 13.76; Mg47 3.29 5.99 13.79; F94 1.91 4.73 13.98; F109 3.29 3.06 11.81; F116 4.62 1.34 13.96; F125 1.82 1.34 13.99"}, {"state": "MgF₂(CH₃CN)₂", "formula": "MgC₄H₆N₂F₂", "bonded_neighbours_Å": {"Mg1": "F2 1.79, F3 1.79, N10 2.15, N4 2.15"}, "bader_charges_e": {"Mg1": 1.77, "F2": -0.9, "F3": -0.9, "N4": -1.37, "N10": -1.37}, "homo_lumo_gap_eV": {"r²SCAN+rVV10": 5.0, "HSE06-D3(BJ)": 6.45}, "positions_Å": "Mg1 7.70 8.65 8.65; F2 8.20 7.17 7.77; F3 6.26 9.69 8.79; N4 8.18 8.18 10.70; C5 8.26 7.80 11.78; C6 8.35 7.32 13.13; H7 7.57 7.78 13.74; H8 8.23 6.24 13.15; H9 9.32 7.57 13.55; N10 9.28 10.05 8.21; C11 10.01 10.82 7.78; C12 10.92 11.80 7.23; H13 11.77 11.93 7.90; H14 11.28 11.46 6.26; H15 10.41 12.75 7.11"}, {"state": "MgF₂", "formula": "MgF₂", "bonded_neighbours_Å": {"Mg1": "F3 1.74, F2 1.74"}, "bader_charges_e": {"Mg1": 1.78, "F3": -0.89}}, {"state": "the surface without its Mg atom and 2 F, with its other metal atoms free to change sites", "formula": "Mg₄₇F₉₄", "bonded_neighbours_Å": {"Mg22": "F95 1.91, F110 1.92, F120 1.97, F117 1.98, F127 1.99", "F110": "Mg22 1.92, Mg29 1.98, Mg31 1.99", "F117": "Mg46 1.95, Mg22 1.98, Mg34 2.05", "F95": "Mg22 1.91, Mg47 1.91", "F127": "Mg46 1.99, Mg22 1.99, Mg20 2.01", "F120": "Mg22 1.97, Mg47 1.97, Mg36 1.98", "Mg20": "F94 1.87, F133 1.90, F126 1.96, F93 2.01, F127 2.01", "Mg24": "F97 1.87, F128 1.90, F100 1.96, F99 2.01, F98 2.01"}, "gap_eV": {"r²SCAN+rVV10": 6.66, "HSE06-D3(BJ)": 7.96}, "dipole_e_Å": 0.46}]}, "run_times": ["r²SCAN+rVV10 relaxation in our DFT code, with the learned potential PET-MAD choosing the steps, 7 runs (141 to 150 atoms): 34 to 172 s each on 16 vCPUs (AMD EPYC, Intel Xeon).", "r²SCAN+rVV10 single point in our DFT code, with a search for lower electronic states, 7 runs (141 to 150 atoms): 56 to 198 s each on 16 vCPUs (AMD EPYC, Intel Xeon).", "search for low forms with the learned potential PET-MAD and D3(BJ), 6 runs (141 to 150 atoms): 592 to 3,923 s each on 16 vCPUs (AMD EPYC, Intel Xeon).", "search for low forms with the learned potential PET-MAD and D3(BJ) (144 atoms): 3,133 s on 32 vCPUs (AMD EPYC).", "rev-vdW-DF2 single point in our DFT code, with a search for lower electronic states, 4 runs (141 to 150 atoms): 37 to 123 s each on 16 vCPUs (AMD EPYC, Intel Xeon).", "RPBE single point in our DFT code, with a search for lower electronic states, 4 runs (141 to 150 atoms): 31 to 65 s each on 16 vCPUs (AMD EPYC, Intel Xeon).", "HSE06-D3(BJ) single point in our DFT code, with a search for lower electronic states (144 atoms): 17 s on one H100.", "ωB97M-V single point in our DFT code, with a search for lower electronic states, 3 runs (141 to 144 atoms): 32 to 34 s each on one H200.", "HSE06-D3(BJ) single point in our DFT code, with a search for lower electronic states (150 atoms): 420 s on 16 vCPUs (AMD EPYC).", "ωB97M-V single point in our DFT code, with a search for lower electronic states (150 atoms): 1,936 s on 16 vCPUs (Intel Xeon 6975P-C).", "search for a molecule's low forms with the learned potential OrbMol-v2, 3 runs (3 to 15 atoms): 13 to 41 s each on 8 vCPUs (AMD EPYC).", "r²SCAN+rVV10 relaxation of a molecule in our DFT code, with the learned potential OrbMol-v2 choosing the steps, 3 runs (3 to 15 atoms): 17 to 118 s each on 16 vCPUs (AMD EPYC, Intel Xeon).", "r²SCAN+rVV10 single point of a molecule in our DFT code, with a search for lower electronic states, 2 runs (3 to 6 atoms): 31 to 62 s each on 8 vCPUs (AMD EPYC, Intel Xeon).", "rev-vdW-DF2 single point of a molecule in our DFT code, with a search for lower electronic states, 2 runs (3 to 6 atoms): 17 to 24 s each on 8 vCPUs (AMD EPYC).", "RPBE single point of a molecule in our DFT code, with a search for lower electronic states, 2 runs (3 to 6 atoms): 12 s each on 8 vCPUs (AMD EPYC).", "HSE06-D3(BJ) single point of a molecule in our DFT code, with a search for lower electronic states, 2 runs (3 to 6 atoms): 21 to 26 s each on 8 vCPUs (AMD EPYC).", "a run of our DFT code that needed more memory (6 atoms): 226 s on 8 vCPUs (Intel Xeon).", "ωB97M-V single point of a molecule in our DFT code, with a search for lower electronic states, 2 runs (6 to 15 atoms): 77 to 359 s each on 16 vCPUs (AMD EPYC, AMD EPYC 9755).", "HSE06-D3(BJ) single point in our DFT code, with a search for lower electronic states, 2 runs (141 atoms): 14 to 17 s each on one H200.", "r²SCAN+rVV10 single point of a molecule in our DFT code, with a search for lower electronic states (15 atoms): 50 s on 16 vCPUs (AMD EPYC).", "rev-vdW-DF2 single point of a molecule in our DFT code, with a search for lower electronic states (15 atoms): 39 s on 16 vCPUs (AMD EPYC).", "RPBE single point of a molecule in our DFT code, with a search for lower electronic states (15 atoms): 48 s on 16 vCPUs (Intel Xeon).", "HSE06-D3(BJ) single point of a molecule in our DFT code, with a search for lower electronic states (15 atoms): 65 s on 16 vCPUs (AMD EPYC 9755).", "ωB97M-V single point of a molecule in our DFT code, with a search for lower electronic states (3 atoms): 62 s on 8 vCPUs (AMD EPYC).", "r²SCAN+rVV10 single point of the bulk crystal in our DFT code, with a search for lower electronic states (6 atoms): 4 s on 16 vCPUs (AMD EPYC).", "rev-vdW-DF2 single point of the bulk crystal in our DFT code, with a search for lower electronic states (6 atoms): 4 s on 16 vCPUs (AMD EPYC).", "RPBE single point of the bulk crystal in our DFT code, with a search for lower electronic states (6 atoms): 3 s on 16 vCPUs (AMD EPYC).", "HSE06-D3(BJ) single point of the bulk crystal in our DFT code, with a search for lower electronic states (6 atoms): 53 s on 16 vCPUs (AMD EPYC).", "ωB97M-V single point of the bulk crystal in our DFT code, with a search for lower electronic states (6 atoms): 18 s on one H200."]}